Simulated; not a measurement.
{"formula": "V2CrMn5B2", "space_group": "P4/mbm", "property": "magnetocrystalline anisotropy and orbital moments", "method": {"name": "r²SCAN with spin–orbit coupling, in the projected form, by second variation, summed by tetrahedra, without the spins' canting", "program": "dft", "known_error": "On 20 ferromagnetic metals in our tests, given their measured structures and orders, it had the measured easy direction for 16 and the anisotropy constant within a factor of two for 10, but another order can reverse its sign. r²SCAN has no unique form for spins that can tilt. On 60 random magnets with small cells, in the DFT code but with smearing, older PAW data and coarser k-meshes, the spin–orbit part in its multicollinear form, which we trust less, differed from the projected form's by a median of 21%, and had the other sign for 6."}, "notes": ["The anisotropy field is 2K/M, the magnetic hardness is √(K/μ₀M²), and the bound on the energy product is for a coercivity as large as that field.", "The anisotropy is for 0 K, and includes the dipolar energy. We haven't tested the orbital moments against measurements.", "The remaining notes are on the crystal's structure and ground state.", "r²SCAN puts the magnetic metals Cr, Fe and Co too low in energy beside many of their compounds, so one that has been made can seem unstable, most of all where that element is among its competing phases.", "r²SCAN can give a metal moments that are too large, or that the real one lacks, and can choose the wrong order."], "caution": "The crystal's structure or ground state is in some doubt; see the notes after the results.", "structure": {"cell": {"a": 8.469, "c": 3.069}, "sites": [["V", "4g", 0.1766, 0.6766, 0], ["Cr", "2a", 0, 0, 0], ["Mn", "2c", 0, 0.5, 0.5], ["Mn", "8j", 0.0675, 0.2152, 0.5], ["B", "4g", 0.3795, 0.8795, 0]], "relaxed_in": "r²SCAN", "starting_structure": "a calculated one from the Alexandria database"}, "values": {"anisotropy_constant_MJ_per_m3": 1.49, "anisotropy_energy_meV_per_magnetic_atom": 0.13, "easy_axis": "c", "direction_is_clear_of_the_k_point_error": true, "anisotropy_field_T": 6.5, "magnetic_hardness_parameter": 2.37, "bound_on_the_energy_product_kJ_per_m3": 66, "spin_magnetisation_T": 0.58, "orbital_moments_μB": {"spins along c": {"V": -0.026, "Cr": -0.013, "Mn1": 0.022, "Mn2": 0.02}, "spins along a": {"V": -0.026, "Cr": -0.011, "Mn1": 0.018, "Mn2": 0.016}}}, "ground_state": {"method": "r²SCAN", "program": "dft", "energy_above_hull_meV_per_atom": 162, "magnetic_order": "ferrimagnetic", "kind_of_order_is_decided_in_this_method": false}, "notes_on_the_results": {"notes": ["In the calculated order, spins are opposed in all of the Cr–Mn2 pairs at 2.45 Å and in none of the Mn1–Mn2 pairs at 2.48 Å. An element's sites are numbered as they come in the structure. The real crystal's pattern can be another.", "Spin–orbit coupling is added to the collinear state by second variation. In r²SCAN the spin moments within atomic spheres are V −1.52, Cr −2.01, Mn1 1.52, Mn2 2.30, B −0.14 μB. The magnetic atoms are taken to be those of V, Cr, Mn1 and Mn2.", "The easy axis is c. Spins at right angles to it, along a, cost 0.128 meV per magnetic atom more, so K = 1.49 MJ/m³, to within about 0.01 from the k-points and how they are summed.", "In meV per magnetic atom, the energy along a less that along c is made of +0.137 from spin–orbit coupling in second variation with smearing, +0.002 from removing the smearing and −0.012 from the dipolar fields between the atoms (without a sample's shape). Half the change in each element's spin–orbit energy is V +0.015, Cr +0.004, Mn +0.117, B +0.000. That splits what two elements cause together equally between them, and would add up to the first part if second order were exact.", "Orbital moments are means over a site's atoms, projected on orthogonalised (Löwdin) atomic orbitals, in second variation, and positive where parallel to the atom's spin.", "The dipolar part is summed over the spin density of the run without spin–orbit coupling. It leaves out each atom's field on itself, taking an atom to be all the points that lie nearest to it.", "In its projected form, r²SCAN sees the spin density only along the direction that is being tested, so a tilt of the spins away from that direction has no exchange field. Symmetry lets the spins cant when they lie along some of these directions. The projected form leaves out the energy of that canting, which can exceed the whole anisotropy, and reverse its sign.", "The finest k-mesh has 1,728 points. The directions' energies are summed on it by tetrahedra, which have no smearing but converge more slowly with the k-mesh. The density, the spin and orbital moments and the elements' shares have a Gaussian smearing of 0.1 eV. The PAW data and the cutoff, of 528 eV, are the defaults of the DFT code.", "The remaining notes are on the crystal's structure and ground state.", "The magnetic order is undecided, since the lowest states are too close to rank with confidence."]}, "run_times": {"this_property": ["r²SCAN single point (20 atoms, 216 k-points, spin-polarised): 40 s on 8 vCPUs (Intel Xeon).", "NumPy and SciPy, dipolar sum over the spin density: 10 s on 8 vCPUs (Intel Xeon).", "r²SCAN single point with force-theorem magnetic anisotropy, continued from the converged state (20 atoms, 216 k-points, 1,728-point k-mesh for the non-self-consistent bands, spin-polarised): 6.2 min on 8 vCPUs (Intel Xeon).", "Together these used 56 vCPU-minutes."]}}